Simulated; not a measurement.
{"formula": "NiIr2Se5", "space_group": "Cmcm", "property": "electric field gradients and quadrupole couplings", "method": {"name": "r²SCAN+rVV10", "program": "our DFT code", "known_error": "These runs use our DFT code's usual PAW data, as the ground state did."}, "notes": ["The gradients are for atoms at rest. Vzz is the tensor's principal value of largest size. A coupling is the size of eQVzz/h, for the isotope's tabulated quadrupole moment Q (Stone, IAEA, INDC(NDS)-0833, 2021). A site's number counts its element's sites in the structure's order.", "Spin–orbit coupling is left out, which can move the gradients at and beside Ir. In our tests it moved some heavy elements' by next to nothing, and Bi's in Bi₂Se₃ by over half.", "The gradients are those of the magnetic state, whose order, uneven filling of the orbitals or slight distortion can give a site a gradient or an asymmetry that the structure's symmetry forbids. Where it makes a site's atoms differ, the largest is given. An NQR line leaves out the hyperfine field of that order, which would split it.", "The remaining notes are on the crystal's structure and ground state.", "Without a U, r²SCAN+rVV10 can turn an insulating sulfide or selenide with moments into a metal, as r²SCAN did GaV₄S₈ in our tests, though most such metals had no gap in HSE06 either.", "r²SCAN+rVV10 can give a metal moments that are too large, or that the real one lacks, and can choose the wrong order."], "caution": "Some of these results are doubtful; see the notes after them.", "structure": {"cell": {"a": 3.601, "b": 12.258, "c": 15.158}, "sites": [["Ni", "4c", 0, 0.2024, 0.25], ["Ir", "8f", 0, 0.2814, 0.6057], ["Se", "4c", 0, 0.8278, 0.25], ["Se", "8f", 0, 0.0834, 0.1384], ["Se", "8f", 0, 0.3428, 0.0514]], "relaxed_in": "r²SCAN+rVV10", "starting_structure": "a calculated one from the Open Quantum Materials Database"}, "values": {"sites": {"Ni": {"Vzz_1e21_V_per_m2": 6.45, "asymmetry": 0.28, "isotope": "61Ni", "quadrupole_coupling_size_MHz": 25.3, "highest_NQR_line_MHz": 12.8}, "Ir": {"Vzz_1e21_V_per_m2": 10.5, "asymmetry": 0.01, "Vzz_axis": "towards a neighbouring Se", "isotope": "191Ir", "quadrupole_coupling_size_MHz": 207, "highest_NQR_line_MHz": 103}, "Se1": {"Vzz_1e21_V_per_m2": 16.5, "asymmetry": 0.97}, "Se2": {"Vzz_1e21_V_per_m2": -14.1, "asymmetry": 0.68}, "Se3": {"Vzz_1e21_V_per_m2": -12.7, "asymmetry": 0.51}}}, "ground_state": {"method": "r²SCAN+rVV10", "program": "our DFT code", "energy_above_hull_meV_per_atom": 120, "magnetic_order": "antiferromagnetic"}, "notes_on_the_results": {"notes": ["Among the atoms of Ir, Vzz lies along 2 different directions.", "By Löwdin's projections in our DFT code, Ir's d orbitals hold 7.88 electrons, and dxy + dx²−y² − (dxz + dyz)/2 − dz² is +0.07, with z along the axis of Vzz. These counts move charge from anions to cations, so they compare only between sites with like neighbours, and to about 0.03 electron. A positive imbalance makes Vzz more positive, but uneven p orbitals, which aren't counted, often outweigh it.", "The gradient at Ir is less sure than the known error says.", "The gradient at Ni is less sure than the known error says. In our repeats of gradients over 0.3 × 10²¹ V/m² that passed our other checks, our DFT code's and VASP's sizes differed by over a quarter at 17 of 48 sites of Ni, against 4% of the sites of most other elements.", "At Ni, Se1, Se2 and Se3, a coarser mesh of k-points may change the gradient by up to a quarter, or by 0.04 × 10²¹ V/m² where it is small.", "Where the asymmetry is near 1, Vzz's sign and axis say little.", "The remaining notes are on the crystal's structure and ground state.", "Spin–orbit coupling takes the ground state's density of states at the Fermi level from 0.48 to 0.60 per eV per atom."]}, "run_times": {"this_property": ["Our DFT code, r²SCAN+rVV10 single point with electric field gradients (16 atoms, 576 k-points, spin-polarised): 6.2 min on 16 vCPUs (Intel Xeon).", "Our DFT code, r²SCAN+rVV10 single point with electric field gradients on a coarser k-mesh as a check (16 atoms, 324 k-points, spin-polarised): 3.6 min on 16 vCPUs (Intel Xeon).", "Our DFT code, r²SCAN+rVV10 single point (16 atoms, 324 k-points, spin-polarised): 2.9 min on 16 vCPUs (AMD EPYC).", "Together these used 3.4 vCPU-hours."]}}